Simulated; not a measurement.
{"material": "Ho on GaAs(001)", "family": "semiconductors under one contact", "design": {"semiconductor": "GaAs", "face": "(001)", "contact": "Ho"}, "name": "Ho on GaAs(001)", "semiconductor": "GaAs", "semiconductor_face": "(001)", "contact": "Ho", "contact_structure": "hcp", "contact_space_group": "P6_3/mmc", "spin": "none, so any magnetic order is left out", "terminating_element": null, "segregated_element": null, "method": "Periodic cells of alternating semiconductor and contact, each with two interfaces and its own orientation of the contact, which takes the strain. The learned potential PET-MAD chose each cell's endings and arrangement. Our DFT code then relaxed all but the semiconductor's middle in r²SCAN (PAW, 480 eV). A barrier joins r²SCAN's Fermi level to the bulk's HSE06 band edges through the electrostatic potential in that middle, with spin–orbit coupling in the valence edge. It and the interface energy are means of the cell's two interfaces. The interface energy is against the bulk semiconductor and the strained contact, whose strain energy is the learned potential's, at the chemical potentials given, which are in the middle of any range that is left free, and against the pure element for any added atoms. That with no reservoir has each cell at the potentials that favour it least, of those that the two crystals allow. A relaxation has settled once its forces are under 0.12 eV/Å and the next step promises under 0.03 eV, or once they are under 0.35 eV/Å and two steps have gained under 0.03 eV.", "check_against_measurements": {"summary": "The calculated electron barriers were compared with 84 published values, for cleanly laid metals and a few silicides on 16 semiconductors, and their difference between two semiconductors under one contact was 0.42 eV off (root mean square), or 0.38 eV without two partly finished cases. Diamond, SiC, GaN and ZnO were then set aside, as their barriers had been 0.6 to 1.2 eV off in separate checks of changing the contact, and on the other eleven it was 0.30 eV off, against 0.58 eV for predicting none, with barriers that were 0.16 eV too low on average, and nearly 0.4 eV on ZnS, ZnTe and CdTe. The difference between two contacts on one III–V crystal was worse than predicting none, and so was that between two nitrides or other such compounds on Si or Ge. On Ge, counting a later comparison, six of the seven contacts that were calculated under 0.35 eV measure 0.49 to 0.60. The ordered alloys, InAs, GaSb, AlSb, AlP, BP, BAs, BeTe, CdSe, the polar faces of CdS, compound contacts on any of these but Si and Ge, hole barriers, interface energies and the effect of changing the face are unchecked.", "properties": {"electron barrier": {"bar": "missed, with an error in a change of 0.42 eV, against a bar of 0.40 and 1.50 for predicting no change, once two partly finished cases are counted", "least_change_taken_as_resolved": "0.45 eV"}}, "failed": {"a barrier's change between two contacts on one III–V crystal": "an error in a change of 0.22 eV, against a bar of 0.40 and 0.17 for predicting no change", "a barrier's change between two nitrides or other such compounds on Si or Ge": "an error in a change of 0.36 eV, against a bar of 0.40 and 0.26 for predicting no change"}}, "known_limit": "Where our DFT code holds a lanthanide's 4f shell in the core, it uses pslibrary's PAW files with an added f projector. That projector was set by agreement with VASP, so a repeat in VASP isn't wholly independent.", "notes": ["arsenic's chemical potential is against its layers as r²SCAN relaxed them, which lie much further apart than in grey arsenic", "the 4f electrons of Ho are held in the core, as for a trivalent atom", "every interface is clean and at 0 K; the search lets the outer 3 to 4 Å of each crystal mix, which for a reactive metal can take up most or all of the contact, as that may be only 11 Å thick", "the search is short and can miss the lowest arrangement, and the barriers have no image lowering or band bending", "the k-mesh is shifted to leave out the zone's centre, so states at a band's very edge aren't sampled; a negative barrier means that the Fermi level lies in the band, and its size is rough", "VASP supplied the band edges' small steps from the k-mesh to the true extrema, and the spin–orbit shift", "the learned potential was given Y in place of Ho"], "caution": "Some of these results are doubtful; see the notes after them.", "electron_barrier_eV": 0.09, "hole_barrier_eV": 1.14, "hse06_band_gap_eV": 1.23, "interface_energy_J_per_m2": -3.41, "interface_energy_with_no_reservoir_J_per_m2": -3.15, "values_are": "means over the cells", "cells_without_a_result": 0, "barrier_standard_error_eV": 0.09, "barrier_standard_error_is": "from the difference between a cell's two interfaces", "chemical_potentials_against_the_elements_eV": {"Ga": -0.45, "As": -0.45, "Ho": 0.0}, "cells": [{"contact_face": "(10-10)", "contact_strains_percent": [4.8, 2.0], "area_angstrom2": 64.3, "formula": "As38Ga32Ho30", "electron_barrier_eV": 0.07, "hole_barrier_eV": 1.15, "interface_energy_J_per_m2": -3.36, "rough_electron_barriers_at_the_semiconductors_upper_and_lower_faces_from_the_field_in_its_middle_eV": [0.27, -0.12], "depth_of_the_deepest_atom_whose_bonding_differs_from_the_bulks_angstrom": 4.3, "k_mesh": [6, 2, 1], "largest_force_eV_per_angstrom": 0.118, "relaxation_settled": true, "thickest_mixed_layer_angstrom": 8.4, "contact_atoms": 30, "contact_atoms_over_3.6_angstrom_from_the_semiconductors": 0, "structure_from_the_learned_potential": {"lattice_angstrom": [[4.01, 4.01, 0.0], [-8.019, 8.019, 0.0], [5.403, -0.43, 38.805]], "species": ["Ho", "Ho", "As", "As", "As", "As", "Ho", "Ho", "Ho", "Ho", "Ga", "Ga", "Ga", "Ga", "Ho", "Ho", "Ho", "Ho", "As", "As", "As", "As", "Ga", "Ga", "Ga", "Ga", "As", "As", "As", "As", "Ga", "Ga", "Ga", "Ga", "As", "As", "As", "As", "Ga", "Ga", "Ga", "Ga", "As", "As", "As", "As", "Ga", "Ga", "Ga", "Ga", "As", "As", "As", "As", "Ga", "Ga", "Ga", "Ga", "As", "As", "As", "As", "Ga", "Ga", "Ga", "Ga", "As", "As", "As", "As", "Ho", "Ga", "Ga", "Ga", "Ho", "Ho", "As", "Ho", "As", "Ho", "Ga", "As", "As", "Ho", "Ho", "Ho", "Ho", "Ho", "Ho", "As", "As", "Ho", "Ho", "Ho", "Ho", "Ho", "Ho", "Ho", "Ho", "Ho"], "cartesian_positions_angstrom": [[-3.811, 5.775, -16.618], [-6.429, 8.128, -16.437], [-0.161, 4.061, -14.676], [-0.318, 8.01, -14.486], [-4.342, 7.916, -14.41], [3.764, 3.961, -14.243], [1.823, 6.086, -13.572], [-2.164, 6.04, -13.445], [1.785, 1.995, -13.304], [-2.21, 10.01, -13.268], [-0.083, 4.077, -12.086], [-3.958, 7.977, -11.895], [-2.546, 4.03, -11.258], [-6.392, 8.001, -11.081], [-0.068, 5.979, -9.785], [-0.045, 2.075, -9.83], [-4.087, 6.025, -9.679], [-4.057, 9.974, -9.688], [2.006, 4.024, -8.818], [-2.017, 7.996, -8.757], [-2.016, 3.997, -8.676], [-6.037, 8.025, -8.562], [0.057, 4.007, -7.135], [-0.061, 7.996, -7.108], [3.903, 4.026, -7.102], [-3.939, 8.013, -7.074], [-0.003, 2.014, -5.703], [0.003, 5.999, -5.704], [-4.007, 5.994, -5.697], [-4.012, 10.034, -5.696], [-6.015, 6.015, -4.253], [2.005, 2.005, -4.253], [2.005, 6.015, -4.253], [-2.005, 6.015, -4.253], [-6.015, 8.019, -2.835], [2.005, 4.01, -2.835], [-2.005, 4.01, -2.835], [-2.005, 8.019, -2.835], [-4.01, 4.01, -1.418], [-4.01, 8.019, -1.418], [4.01, 4.01, -1.418], [0.0, 4.01, -1.418], [-4.01, 6.015, 0.0], [-4.01, 10.024, 0.0], [0.0, 2.005, 0.0], [0.0, 6.015, 0.0], [2.005, 6.015, 1.418], [-2.005, 6.015, 1.418], [-6.015, 6.015, 1.418], [2.005, 2.005, 1.418], [-2.005, 4.01, 2.835], [-2.005, 8.019, 2.835], [-6.015, 8.019, 2.835], [2.005, 4.01, 2.835], [4.01, 4.01, 4.253], [0.0, 4.01, 4.253], [0.0, 8.019, 4.253], [-4.01, 8.019, 4.253], [-0.019, 1.993, 5.726], [-0.134, 6.017, 5.661], [-4.005, 5.999, 5.673], [-3.878, 10.046, 5.66], [-5.833, 10.115, 7.016], [1.787, 6.03, 7.06], [-2.099, 6.011, 7.185], [-5.913, 6.042, 7.179], [-5.838, 8.126, 8.526], [-2.094, 8.034, 8.652], [-1.953, 3.991, 8.634], [1.9, 4.014, 8.618], [-0.03, 1.909, 9.008], [0.006, 7.509, 9.778], [-3.97, 9.082, 10.107], [0.163, 5.306, 11.117], [-6.036, 7.192, 11.165], [2.332, 3.376, 11.506], [-4.085, 5.208, 11.669], [-2.118, 7.209, 11.878], [0.248, 1.437, 11.734], [-1.823, 3.463, 12.12], [-3.828, 8.62, 13.957], [-1.406, 5.325, 14.44], [2.784, 2.859, 14.249], [-4.768, 5.775, 14.354], [-7.097, 8.792, 14.354], [-2.392, 7.118, 16.514], [-3.622, 10.321, 16.532], [1.07, 4.032, 16.213], [-2.5, 3.574, 16.426], [-0.366, 1.432, 16.87], [-4.798, 5.388, 17.227], [-3.183, 5.6, 19.657], [-5.762, 8.441, 18.445], [-0.5, 3.052, 19.282], [-2.671, 9.231, 19.724], [2.947, 3.753, 19.405], [-0.047, 6.381, 19.293], [-4.647, 7.267, 22.217], [1.086, 1.652, 21.99], [-1.305, 4.284, 22.302]]}, "structure_relaxed_in_r2scan": {"lattice_angstrom": [[4.01, 4.01, 0.0], [-8.019, 8.019, 0.0], [5.438, -0.3, 38.481]], "species": ["Ho", "Ho", "As", "As", "As", "As", "Ho", "Ho", "Ho", "Ho", "Ga", "Ga", "Ga", "Ga", "Ho", "Ho", "Ho", "Ho", "As", "As", "As", "As", "Ga", "Ga", "Ga", "Ga", "As", "As", "As", "As", "Ga", "Ga", "Ga", "Ga", "As", "As", "As", "As", "Ga", "Ga", "Ga", "Ga", "As", "As", "As", "As", "Ga", "Ga", "Ga", "Ga", "As", "As", "As", "As", "Ga", "Ga", "Ga", "Ga", "As", "As", "As", "As", "Ga", "Ga", "Ga", "Ga", "As", "As", "As", "As", "Ho", "Ga", "Ga", "Ga", "Ho", "Ho", "As", "Ho", "As", "Ho", "Ga", "As", "As", "Ho", "Ho", "Ho", "Ho", "Ho", "Ho", "As", "As", "Ho", "Ho", "Ho", "Ho", "Ho", "Ho", "Ho", "Ho", "Ho"], "cartesian_positions_angstrom": [[-3.923, 5.791, -16.478], [-6.518, 8.087, -16.278], [-0.181, 4.077, -14.499], [-0.335, 8.023, -14.273], [-4.399, 7.874, -14.271], [3.724, 3.962, -13.981], [1.81, 6.077, -13.448], [-2.184, 6.027, -13.353], [1.736, 1.963, -13.183], [-2.239, 9.997, -13.146], [-0.146, 4.011, -11.968], [-3.947, 7.959, -11.811], [-2.658, 4.005, -11.233], [-6.351, 8.02, -10.975], [-0.102, 5.943, -9.779], [-0.076, 2.061, -9.822], [-4.081, 6.026, -9.653], [-4.076, 9.965, -9.699], [1.997, 4.004, -8.849], [-2.034, 7.995, -8.77], [-2.042, 3.961, -8.67], [-6.044, 8.003, -8.494], [0.013, 4.012, -7.14], [-0.06, 8.002, -7.128], [3.873, 4.034, -7.112], [-3.946, 8.034, -7.058], [-0.004, 2.022, -5.687], [0.006, 6.01, -5.692], [-4.004, 6.001, -5.686], [-4.012, 10.052, -5.673], [-6.015, 6.015, -4.253], [2.005, 2.005, -4.253], [2.005, 6.015, -4.253], [-2.005, 6.015, -4.253], [-6.015, 8.019, -2.835], [2.005, 4.01, -2.835], [-2.005, 4.01, -2.835], [-2.005, 8.019, -2.835], [-4.01, 4.01, -1.418], [-4.01, 8.019, -1.418], [4.01, 4.01, -1.418], [0.0, 4.01, -1.418], [-4.01, 6.015, 0.0], [-4.01, 10.024, 0.0], [0.0, 2.005, 0.0], [0.0, 6.015, 0.0], [2.005, 6.015, 1.418], [-2.005, 6.015, 1.418], [-6.015, 6.015, 1.418], [2.005, 2.005, 1.418], [-2.005, 4.01, 2.835], [-2.005, 8.019, 2.835], [-6.015, 8.019, 2.835], [2.005, 4.01, 2.835], [4.01, 4.01, 4.253], [0.0, 4.01, 4.253], [0.0, 8.019, 4.253], [-4.01, 8.019, 4.253], [-0.021, 1.996, 5.729], [-0.138, 6.011, 5.652], [-3.981, 6.001, 5.642], [-3.86, 10.038, 5.629], [-5.795, 10.092, 7.006], [1.765, 6.002, 7.08], [-2.096, 5.996, 7.196], [-5.886, 6.066, 7.143], [-5.825, 8.109, 8.515], [-2.099, 8.058, 8.54], [-1.971, 3.979, 8.668], [1.965, 3.976, 8.628], [0.009, 1.92, 8.929], [-0.086, 7.493, 9.786], [-3.914, 8.782, 10.151], [0.034, 5.28, 11.101], [-6.071, 7.178, 11.177], [2.286, 3.448, 11.502], [-4.351, 5.009, 11.777], [-2.36, 7.01, 12.019], [0.23, 1.47, 11.634], [-1.938, 3.407, 12.048], [-3.949, 8.376, 14.244], [-1.686, 5.101, 14.372], [2.884, 2.812, 14.181], [-4.805, 5.547, 14.436], [-7.106, 8.858, 14.257], [-2.459, 6.998, 16.46], [-3.534, 10.386, 16.517], [1.017, 4.174, 15.942], [-2.392, 3.561, 16.579], [-0.242, 1.489, 16.758], [-4.774, 5.17, 17.282], [-3.223, 5.731, 19.637], [-5.754, 8.626, 18.432], [-0.37, 3.232, 19.187], [-2.73, 9.367, 19.658], [2.916, 4.022, 19.19], [-0.096, 6.582, 19.231], [-4.647, 7.323, 22.112], [1.094, 1.816, 21.834], [-1.371, 4.364, 22.096]]}}, {"contact_face": "(10-10)", "contact_strains_percent": [-0.6, -3.2], "area_angstrom2": 96.5, "formula": "As56Ga50Ho43", "electron_barrier_eV": 0.05, "hole_barrier_eV": 1.17, "interface_energy_J_per_m2": -3.5, "rough_electron_barriers_at_the_semiconductors_upper_and_lower_faces_from_the_field_in_its_middle_eV": [-0.03, 0.13], "k_mesh": [4, 4, 1], "largest_force_eV_per_angstrom": 0.098, "relaxation_settled": true, "thickest_mixed_layer_angstrom": 7.8, "contact_atoms": 43, "contact_atoms_over_3.6_angstrom_from_the_semiconductors": 0, "structure_from_the_learned_potential": {"lattice_angstrom": [[4.01, 8.019, 0.0], [-8.019, 8.019, 0.0], [3.333, -3.116, 37.577]], "species": ["As", "Ga", "Ho", "As", "Ho", "As", "Ho", "Ho", "Ho", "Ho", "As", "Ho", "As", "Ho", "Ga", "As", "As", "Ho", "Ho", "Ho", "Ho", "Ho", "Ho", "Ga", "Ga", "Ga", "Ga", "Ga", "As", "As", "As", "As", "As", "As", "Ga", "Ga", "Ga", "Ga", "Ga", "Ga", "As", "As", "As", "As", "As", "As", "Ga", "Ga", "Ga", "Ga", "Ga", "Ga", "As", "As", "As", "As", "As", "As", "Ga", "Ga", "Ga", "Ga", "Ga", "Ga", "As", "As", "As", "As", "As", "As", "Ga", "Ga", "Ga", "Ga", "Ga", "Ga", "As", "As", "As", "As", "As", "As", "Ga", "Ga", "Ga", "Ga", "Ga", "Ga", "As", "As", "As", "As", "As", "As", "Ga", "Ga", "Ga", "Ga", "Ga", "Ga", "As", "As", "As", "As", "As", "As", "Ho", "Ho", "Ho", "Ho", "Ho", "Ga", "Ga", "Ga", "Ga", "Ho", "Ga", "Ga", "As", "As", "Ho", "Ho", "Ho", "As", "Ho", "Ho", "As", "Ga", "As", "Ho", "Ho", "Ho", "As", "Ho", "Ho", "Ho", "Ho", "Ho", "As", "Ho", "Ho", "Ho", "Ho", "Ho", "Ho", "Ho", "Ho", "Ho", "Ho"], "cartesian_positions_angstrom": [[-7.803, 7.58, -16.305], [-0.162, 5.448, -16.436], [-0.81, 11.31, -15.465], [-3.703, 11.748, -15.624], [-5.275, 8.922, -15.209], [-4.248, 6.149, -14.945], [-1.946, 4.114, -14.328], [-1.524, 7.592, -14.502], [2.338, 8.332, -14.201], [1.863, 4.489, -14.266], [0.181, 2.33, -13.642], [-2.874, 13.901, -13.765], [0.028, 9.772, -13.334], [-2.863, 10.409, -13.127], [-5.639, 10.049, -12.299], [-1.735, 5.791, -12.082], [2.613, 6.37, -12.191], [-4.126, 7.462, -12.077], [-0.105, 11.742, -11.144], [-0.057, 7.995, -11.069], [0.108, 3.903, -11.007], [-4.167, 12.207, -10.682], [-7.65, 8.305, -10.885], [-2.346, 9.814, -10.37], [2.058, 9.991, -10.164], [-5.678, 6.038, -9.999], [-2.799, 6.036, -9.701], [1.413, 6.063, -9.567], [-1.974, 11.893, -8.649], [-5.953, 8.115, -8.622], [-1.973, 8.055, -8.585], [1.974, 3.845, -8.584], [-2.044, 3.964, -8.569], [2.096, 8.134, -8.465], [-4.007, 12.017, -7.121], [-4.022, 8.05, -7.126], [-7.869, 7.98, -7.076], [-0.03, 12.006, -7.064], [0.002, 4.004, -7.076], [0.033, 8.039, -7.074], [0.002, 1.988, -5.687], [-0.004, 6.019, -5.693], [-0.01, 10.021, -5.662], [-4.013, 6.029, -5.708], [-4.002, 10.024, -5.693], [-4.003, 14.007, -5.689], [-6.015, 6.015, -4.253], [-6.015, 10.024, -4.253], [2.005, 6.015, -4.253], [-2.005, 2.005, -4.253], [-2.005, 6.015, -4.253], [-2.005, 10.024, -4.253], [-6.015, 8.019, -2.835], [2.005, 4.01, -2.835], [2.005, 8.019, -2.835], [-2.005, 4.01, -2.835], [-2.005, 8.019, -2.835], [-2.005, 12.029, -2.835], [-4.01, 4.01, -1.418], [-4.01, 8.019, -1.418], [-4.01, 12.029, -1.418], [0.0, 0.0, -1.418], [0.0, 4.01, -1.418], [0.0, 8.019, -1.418], [-4.01, 6.015, 0.0], [-4.01, 10.024, 0.0], [-4.01, 14.034, 0.0], [0.0, 2.005, 0.0], [0.0, 6.015, 0.0], [0.0, 10.024, 0.0], [-2.005, 2.005, 1.418], [-2.005, 6.015, 1.418], [-2.005, 10.024, 1.418], [-6.015, 6.015, 1.418], [-6.015, 10.024, 1.418], [2.005, 6.015, 1.418], [-2.005, 4.01, 2.835], [-2.005, 8.019, 2.835], [-2.005, 12.029, 2.835], [-6.015, 8.019, 2.835], [2.005, 4.01, 2.835], [2.005, 8.019, 2.835], [0.0, 0.0, 4.253], [0.0, 4.01, 4.253], [0.0, 8.019, 4.253], [-4.01, 4.01, 4.253], [-4.01, 8.019, 4.253], [-4.01, 12.029, 4.253], [0.066, 2.0, 5.699], [0.026, 6.007, 5.695], [0.011, 10.042, 5.709], [-3.98, 6.002, 5.708], [-4.045, 10.043, 5.634], [-4.071, 14.014, 5.727], [-2.09, 10.203, 7.018], [-2.023, 13.935, 7.05], [2.082, 9.996, 7.075], [-5.945, 10.013, 7.149], [-1.928, 6.045, 7.118], [1.933, 5.963, 7.218], [-2.162, 8.205, 8.423], [-6.037, 7.989, 8.622], [-5.923, 11.9, 8.788], [-1.949, 4.059, 8.674], [2.033, 7.991, 8.687], [-1.988, 12.018, 8.76], [-3.981, 13.961, 9.666], [-3.969, 6.095, 9.593], [0.072, 10.083, 9.45], [0.036, 1.901, 9.835], [-3.832, 10.169, 10.463], [-1.113, 5.224, 10.832], [-1.658, 7.931, 10.793], [1.502, 4.13, 11.318], [-5.778, 8.068, 11.196], [1.113, 7.149, 11.365], [-2.08, 13.664, 12.018], [-4.129, 15.706, 12.156], [2.223, 9.788, 11.989], [-3.774, 4.506, 12.072], [-4.612, 12.953, 13.293], [-0.589, 9.855, 12.846], [-3.401, 7.27, 13.116], [-0.458, 7.205, 13.946], [-6.174, 9.853, 13.483], [-1.199, 4.101, 13.69], [-3.31, 10.241, 13.596], [-6.978, 7.202, 14.544], [1.708, 4.031, 15.432], [-1.436, 12.58, 14.748], [2.17, 8.404, 14.521], [-0.044, 5.982, 16.503], [-2.969, 5.826, 15.817], [-2.034, 8.993, 16.01], [-4.441, 13.992, 16.878], [0.913, 10.986, 16.671], [-5.162, 7.434, 16.962], [0.069, 2.102, 16.664], [1.82, 8.252, 17.37], [-4.87, 10.717, 17.941], [0.727, 6.958, 19.736], [-1.618, 12.274, 18.512], [-7.793, 8.39, 19.322], [-2.578, 5.686, 18.813], [-2.261, 9.062, 19.707], [-4.186, 13.184, 20.366], [-2.785, 2.464, 20.082], [-4.929, 7.308, 20.794], [0.458, 3.608, 20.076]]}, "structure_relaxed_in_r2scan": {"lattice_angstrom": [[4.01, 8.019, 0.0], [-8.019, 8.019, 0.0], [3.312, -3.067, 37.223]], "species": ["As", "Ga", "Ho", "As", "Ho", "As", "Ho", "Ho", "Ho", "Ho", "As", "Ho", "As", "Ho", "Ga", "As", "As", "Ho", "Ho", "Ho", "Ho", "Ho", "Ho", "Ga", "Ga", "Ga", "Ga", "Ga", "As", "As", "As", "As", "As", "As", "Ga", "Ga", "Ga", "Ga", "Ga", "Ga", "As", "As", "As", "As", "As", "As", "Ga", "Ga", "Ga", "Ga", "Ga", "Ga", "As", "As", "As", "As", "As", "As", "Ga", "Ga", "Ga", "Ga", "Ga", "Ga", "As", "As", "As", "As", "As", "As", "Ga", "Ga", "Ga", "Ga", "Ga", "Ga", "As", "As", "As", "As", "As", "As", "Ga", "Ga", "Ga", "Ga", "Ga", "Ga", "As", "As", "As", "As", "As", "As", "Ga", "Ga", "Ga", "Ga", "Ga", "Ga", "As", "As", "As", "As", "As", "As", "Ho", "Ho", "Ho", "Ho", "Ho", "Ga", "Ga", "Ga", "Ga", "Ho", "Ga", "Ga", "As", "As", "Ho", "Ho", "Ho", "As", "Ho", "Ho", "As", "Ga", "As", "Ho", "Ho", "Ho", "As", "Ho", "Ho", "Ho", "Ho", "Ho", "As", "Ho", "Ho", "Ho", "Ho", "Ho", "Ho", "Ho", "Ho", "Ho", "Ho"], "cartesian_positions_angstrom": [[-7.646, 7.66, -16.18], [-0.095, 5.51, -16.257], [-0.875, 11.355, -15.292], [-3.722, 11.861, -15.443], [-5.264, 8.941, -15.073], [-4.192, 6.157, -14.811], [-1.948, 4.071, -14.242], [-1.519, 7.535, -14.378], [2.387, 8.227, -14.181], [1.839, 4.417, -14.097], [0.149, 2.259, -13.501], [-2.769, 13.84, -13.538], [0.122, 9.691, -13.34], [-2.808, 10.337, -13.048], [-5.605, 10.019, -12.193], [-1.712, 5.685, -12.005], [2.552, 6.342, -12.092], [-4.04, 7.458, -12.014], [-0.183, 11.731, -11.161], [-0.129, 8.004, -11.035], [0.137, 3.801, -10.917], [-4.132, 12.192, -10.644], [-7.712, 8.324, -10.915], [-2.365, 9.781, -10.391], [1.976, 9.991, -10.097], [-5.773, 6.068, -10.039], [-2.796, 6.003, -9.673], [1.398, 6.078, -9.576], [-1.971, 11.926, -8.631], [-5.979, 8.17, -8.649], [-2.022, 8.065, -8.575], [2.001, 3.891, -8.556], [-2.051, 3.954, -8.525], [2.065, 8.123, -8.436], [-3.978, 12.05, -7.122], [-4.061, 8.057, -7.137], [-7.88, 7.979, -7.104], [-0.04, 12.016, -7.059], [0.008, 4.021, -7.08], [-0.009, 8.029, -7.082], [0.006, 1.99, -5.688], [-0.004, 6.022, -5.67], [-0.013, 10.02, -5.653], [-4.018, 6.043, -5.692], [-4.005, 10.039, -5.691], [-4.003, 14.024, -5.669], [-6.015, 6.015, -4.253], [-6.015, 10.024, -4.253], [2.005, 6.015, -4.253], [-2.005, 2.005, -4.253], [-2.005, 6.015, -4.253], [-2.005, 10.024, -4.253], [-6.015, 8.019, -2.835], [2.005, 4.01, -2.835], [2.005, 8.019, -2.835], [-2.005, 4.01, -2.835], [-2.005, 8.019, -2.835], [-2.005, 12.029, -2.835], [-4.01, 4.01, -1.418], [-4.01, 8.019, -1.418], [-4.01, 12.029, -1.418], [0.0, 0.0, -1.418], [0.0, 4.01, -1.418], [0.0, 8.019, -1.418], [-4.01, 6.015, 0.0], [-4.01, 10.024, 0.0], [-4.01, 14.034, 0.0], [0.0, 2.005, 0.0], [0.0, 6.015, 0.0], [0.0, 10.024, 0.0], [-2.005, 2.005, 1.418], [-2.005, 6.015, 1.418], [-2.005, 10.024, 1.418], [-6.015, 6.015, 1.418], [-6.015, 10.024, 1.418], [2.005, 6.015, 1.418], [-2.005, 4.01, 2.835], [-2.005, 8.019, 2.835], [-2.005, 12.029, 2.835], [-6.015, 8.019, 2.835], [2.005, 4.01, 2.835], [2.005, 8.019, 2.835], [0.0, 0.0, 4.253], [0.0, 4.01, 4.253], [0.0, 8.019, 4.253], [-4.01, 4.01, 4.253], [-4.01, 8.019, 4.253], [-4.01, 12.029, 4.253], [0.04, 1.996, 5.699], [0.03, 6.002, 5.672], [0.0, 10.032, 5.697], [-3.969, 6.001, 5.708], [-4.032, 10.042, 5.628], [-4.058, 14.016, 5.705], [-2.085, 10.182, 7.048], [-2.019, 13.928, 7.067], [2.054, 9.976, 7.111], [-5.946, 9.989, 7.138], [-1.9, 6.029, 7.138], [1.941, 5.935, 7.199], [-2.16, 8.169, 8.414], [-6.037, 7.985, 8.597], [-5.876, 11.881, 8.734], [-1.892, 4.093, 8.723], [2.003, 7.922, 8.692], [-1.975, 11.993, 8.777], [-3.969, 13.967, 9.645], [-3.984, 6.101, 9.605], [0.116, 10.057, 9.45], [0.022, 1.874, 9.789], [-3.786, 10.243, 10.571], [-1.263, 5.285, 10.952], [-1.7, 8.03, 10.802], [1.661, 4.074, 11.204], [-5.785, 8.053, 11.165], [1.088, 7.105, 11.382], [-2.12, 13.585, 11.934], [-4.14, 15.753, 12.092], [2.178, 9.798, 11.905], [-3.778, 4.547, 12.073], [-4.624, 12.987, 13.228], [-0.594, 9.88, 12.78], [-3.445, 7.322, 13.164], [-0.432, 7.263, 13.915], [-6.157, 9.895, 13.425], [-1.219, 4.081, 13.683], [-3.302, 10.294, 13.593], [-6.867, 7.193, 14.39], [1.736, 4.063, 15.329], [-1.448, 12.554, 14.691], [2.227, 8.434, 14.467], [-0.007, 6.004, 16.438], [-2.969, 5.797, 15.737], [-1.99, 9.076, 15.972], [-4.368, 13.97, 16.742], [0.908, 10.952, 16.574], [-5.137, 7.413, 16.821], [0.068, 2.207, 16.573], [1.908, 8.232, 17.271], [-4.815, 10.694, 17.821], [0.569, 7.123, 19.6], [-1.703, 12.265, 18.403], [-7.82, 8.46, 19.159], [-2.601, 5.695, 18.724], [-2.292, 9.087, 19.56], [-4.356, 13.323, 20.167], [-2.711, 2.513, 19.922], [-4.942, 7.368, 20.551], [0.443, 3.756, 19.82]]}}, {"contact_face": "(10-10)", "contact_strains_percent": [2.0, -5.7], "area_angstrom2": 96.5, "formula": "As55Ga49Ho44", "electron_barrier_eV": 0.14, "hole_barrier_eV": 1.09, "interface_energy_J_per_m2": -3.37, "rough_electron_barriers_at_the_semiconductors_upper_and_lower_faces_from_the_field_in_its_middle_eV": [-0.03, 0.31], "depth_of_the_deepest_atom_whose_bonding_differs_from_the_bulks_angstrom": 4.4, "k_mesh": [6, 2, 1], "largest_force_eV_per_angstrom": 0.058, "relaxation_settled": true, "thickest_mixed_layer_angstrom": 6.9, "contact_atoms": 44, "contact_atoms_over_3.6_angstrom_from_the_semiconductors": 2, "structure_from_the_learned_potential": {"lattice_angstrom": [[4.01, 4.01, 0.0], [-12.029, 12.029, 0.0], [-3.523, -0.087, 37.099]], "species": ["Ho", "Ho", "Ho", "As", "Ho", "Ho", "Ga", "Ho", "Ho", "Ho", "As", "As", "Ga", "Ho", "Ga", "Ho", "Ga", "As", "As", "Ho", "Ga", "Ho", "Ga", "Ho", "Ho", "Ho", "Ga", "Ho", "As", "As", "As", "As", "As", "As", "Ga", "Ga", "Ga", "Ga", "Ga", "Ga", "As", "As", "As", "As", "As", "As", "Ga", "Ga", "Ga", "Ga", "Ga", "Ga", "As", "As", "As", "As", "As", "As", "Ga", "Ga", "Ga", "Ga", "Ga", "Ga", "As", "As", "As", "As", "As", "As", "Ga", "Ga", "Ga", "Ga", "Ga", "Ga", "As", "As", "As", "As", "As", "As", "Ga", "Ga", "Ga", "Ga", "Ga", "Ga", "As", "As", "As", "As", "As", "As", "Ga", "Ga", "Ga", "Ga", "Ga", "Ga", "As", "As", "As", "As", "As", "As", "Ho", "Ho", "Ho", "Ga", "Ga", "Ga", "Ho", "Ho", "Ho", "Ga", "Ho", "As", "As", "As", "Ga", "Ga", "Ho", "As", "As", "Ho", "As", "Ho", "Ho", "Ho", "Ho", "Ho", "Ho", "Ho", "Ho", "As", "As", "Ho", "Ho", "Ho", "Ho", "Ho", "Ho", "Ho", "Ho", "Ho", "Ho", "Ho"], "cartesian_positions_angstrom": [[-4.574, 7.839, -16.099], [0.263, 2.151, -14.977], [-2.417, 4.794, -15.12], [-5.315, 13.015, -15.815], [-6.832, 10.481, -15.396], [-9.788, 11.831, -14.973], [3.228, 3.092, -14.546], [-3.43, 11.118, -14.737], [-1.857, 8.12, -13.933], [0.85, 5.449, -13.372], [-4.35, 6.503, -13.515], [-1.089, 3.362, -12.942], [-9.561, 13.699, -12.488], [-6.358, 13.012, -13.062], [-11.365, 11.779, -12.364], [-5.248, 9.316, -12.551], [-8.486, 11.242, -12.297], [-7.835, 8.004, -12.093], [-0.888, 7.043, -11.566], [-2.738, 4.848, -11.402], [2.247, 3.957, -11.308], [-6.061, 6.163, -10.713], [-3.435, 7.614, -10.884], [0.031, 2.119, -10.448], [-8.033, 13.912, -9.816], [-8.023, 9.77, -9.77], [-4.949, 9.887, -9.67], [0.094, 6.022, -9.154], [-10.037, 11.97, -8.85], [-1.843, 3.945, -8.761], [-6.118, 11.999, -8.658], [2.117, 3.922, -8.688], [-6.072, 7.92, -8.47], [-1.998, 8.14, -8.581], [-3.966, 8.071, -7.13], [-4.087, 11.988, -7.042], [-11.896, 12.008, -7.164], [-4.014, 4.184, -7.124], [-8.119, 12.016, -7.1], [0.061, 3.866, -7.073], [-8.049, 10.027, -5.682], [-8.025, 14.037, -5.701], [-3.985, 6.083, -5.658], [-4.034, 10.008, -5.646], [0.015, 1.925, -5.669], [0.033, 6.022, -5.755], [-6.015, 6.015, -4.253], [-6.015, 10.024, -4.253], [-2.005, 2.005, -4.253], [-2.005, 6.015, -4.253], [-10.024, 10.024, -4.253], [-10.024, 14.034, -4.253], [-6.015, 8.019, -2.835], [-6.015, 12.029, -2.835], [-2.005, 4.01, -2.835], [-2.005, 8.019, -2.835], [-10.024, 12.029, -2.835], [2.005, 4.01, -2.835], [-4.01, 4.01, -1.418], [-4.01, 8.019, -1.418], [0.0, 0.0, -1.418], [0.0, 4.01, -1.418], [-8.019, 8.019, -1.418], [-8.019, 12.029, -1.418], [-4.01, 6.015, 0.0], [-4.01, 10.024, 0.0], [0.0, 2.005, 0.0], [0.0, 6.015, 0.0], [-8.019, 10.024, 0.0], [-8.019, 14.034, 0.0], [-2.005, 2.005, 1.418], [-2.005, 6.015, 1.418], [-10.024, 10.024, 1.418], [2.005, 2.005, 1.418], [-6.015, 6.015, 1.418], [-6.015, 10.024, 1.418], [-2.005, 4.01, 2.835], [-2.005, 8.019, 2.835], [-10.024, 12.029, 2.835], [2.005, 4.01, 2.835], [-6.015, 8.019, 2.835], [-6.015, 12.029, 2.835], [0.0, 0.0, 4.253], [0.0, 4.01, 4.253], [-8.019, 8.019, 4.253], [-8.019, 12.029, 4.253], [-4.01, 4.01, 4.253], [-4.01, 8.019, 4.253], [0.136, 2.026, 5.657], [0.137, 6.029, 5.682], [-8.084, 10.0, 5.687], [-8.092, 14.058, 5.761], [-4.093, 6.01, 5.711], [-4.13, 9.995, 5.66], [-1.942, 6.105, 6.904], [-10.066, 9.932, 7.127], [1.923, 1.877, 7.349], [-1.757, 1.999, 7.08], [-6.121, 9.87, 7.101], [-2.248, 10.038, 7.131], [-6.247, 11.876, 8.432], [-9.929, 11.127, 9.405], [2.266, 4.258, 8.864], [-6.086, 7.97, 8.695], [-2.033, 7.981, 8.578], [-1.686, 4.148, 8.511], [0.217, 6.295, 9.285], [-4.005, 5.939, 9.092], [-8.543, 13.728, 9.754], [-8.297, 7.866, 9.888], [0.438, 0.943, 9.89], [-9.781, 9.462, 11.334], [-7.233, 10.592, 10.756], [0.652, 3.533, 11.288], [-2.183, 7.767, 11.499], [-2.053, 4.442, 10.982], [-5.817, 7.627, 11.773], [0.33, 6.262, 12.283], [-4.122, 9.928, 11.394], [3.222, 3.02, 12.446], [-4.065, 5.512, 11.995], [-7.669, 12.666, 12.705], [-10.522, 12.602, 12.919], [-6.903, 9.515, 13.478], [0.028, 2.606, 14.32], [2.274, 8.795, 13.751], [-3.585, 7.058, 14.104], [-4.957, 11.617, 13.632], [-1.215, 8.667, 14.877], [-7.713, 14.184, 15.219], [-5.646, 8.456, 15.72], [-8.312, 11.017, 15.355], [-10.833, 13.194, 16.635], [-1.376, 3.482, 16.758], [-2.987, 6.426, 16.963], [-0.052, 6.133, 16.203], [-3.525, 10.36, 15.788], [1.856, 4.814, 14.411], [-2.534, 9.83, 18.354], [-5.284, 12.11, 17.411], [-7.959, 14.391, 18.697], [1.67, 4.652, 18.271], [-0.382, 7.41, 18.862], [-5.766, 9.157, 19.268], [-8.517, 11.182, 18.906], [0.733, 1.559, 19.993], [-1.369, 4.201, 20.125], [-3.741, 6.609, 20.246]]}, "structure_relaxed_in_r2scan": {"lattice_angstrom": [[4.01, 4.01, 0.0], [-12.029, 12.029, 0.0], [-3.591, -0.003, 36.737]], "species": ["Ho", "Ho", "Ho", "As", "Ho", "Ho", "Ga", "Ho", "Ho", "Ho", "As", "As", "Ga", "Ho", "Ga", "Ho", "Ga", "As", "As", "Ho", "Ga", "Ho", "Ga", "Ho", "Ho", "Ho", "Ga", "Ho", "As", "As", "As", "As", "As", "As", "Ga", "Ga", "Ga", "Ga", "Ga", "Ga", "As", "As", "As", "As", "As", "As", "Ga", "Ga", "Ga", "Ga", "Ga", "Ga", "As", "As", "As", "As", "As", "As", "Ga", "Ga", "Ga", "Ga", "Ga", "Ga", "As", "As", "As", "As", "As", "As", "Ga", "Ga", "Ga", "Ga", "Ga", "Ga", "As", "As", "As", "As", "As", "As", "Ga", "Ga", "Ga", "Ga", "Ga", "Ga", "As", "As", "As", "As", "As", "As", "Ga", "Ga", "Ga", "Ga", "Ga", "Ga", "As", "As", "As", "As", "As", "As", "Ho", "Ho", "Ho", "Ga", "Ga", "Ga", "Ho", "Ho", "Ho", "Ga", "Ho", "As", "As", "As", "Ga", "Ga", "Ho", "As", "As", "Ho", "As", "Ho", "Ho", "Ho", "Ho", "Ho", "Ho", "Ho", "Ho", "As", "As", "Ho", "Ho", "Ho", "Ho", "Ho", "Ho", "Ho", "Ho", "Ho", "Ho", "Ho"], "cartesian_positions_angstrom": [[-4.642, 7.805, -15.994], [0.275, 2.095, -14.799], [-2.366, 4.782, -15.012], [-5.33, 13.002, -15.73], [-6.791, 10.381, -15.375], [-9.734, 11.791, -15.037], [3.259, 3.053, -14.417], [-3.486, 11.045, -14.63], [-1.832, 8.084, -13.905], [0.84, 5.448, -13.335], [-4.36, 6.455, -13.383], [-1.095, 3.364, -12.835], [-9.522, 13.626, -12.46], [-6.337, 12.951, -13.016], [-11.274, 11.704, -12.359], [-5.267, 9.19, -12.552], [-8.51, 11.242, -12.22], [-7.867, 7.929, -11.983], [-0.847, 7.024, -11.51], [-2.758, 4.882, -11.357], [2.33, 3.908, -11.371], [-6.03, 6.176, -10.664], [-3.38, 7.616, -10.724], [0.1, 2.058, -10.442], [-8.027, 13.917, -9.83], [-8.019, 9.757, -9.755], [-5.137, 10.155, -9.918], [0.082, 6.0, -9.132], [-10.039, 11.99, -8.785], [-1.86, 3.931, -8.766], [-6.091, 12.068, -8.558], [2.122, 3.949, -8.701], [-6.054, 8.021, -8.481], [-1.977, 8.165, -8.52], [-3.981, 8.09, -7.131], [-4.029, 11.999, -7.032], [-11.939, 11.986, -7.154], [-3.951, 4.195, -7.112], [-8.143, 12.007, -7.084], [0.084, 3.856, -7.075], [-8.04, 10.026, -5.655], [-8.023, 14.023, -5.679], [-3.988, 6.104, -5.65], [-4.026, 10.021, -5.63], [0.008, 1.914, -5.66], [0.018, 6.024, -5.743], [-6.015, 6.015, -4.253], [-6.015, 10.024, -4.253], [-2.005, 2.005, -4.253], [-2.005, 6.015, -4.253], [-10.024, 10.024, -4.253], [-10.024, 14.034, -4.253], [-6.015, 8.019, -2.835], [-6.015, 12.029, -2.835], [-2.005, 4.01, -2.835], [-2.005, 8.019, -2.835], [-10.024, 12.029, -2.835], [2.005, 4.01, -2.835], [-4.01, 4.01, -1.418], [-4.01, 8.019, -1.418], [0.0, 0.0, -1.418], [0.0, 4.01, -1.418], [-8.019, 8.019, -1.418], [-8.019, 12.029, -1.418], [-4.01, 6.015, 0.0], [-4.01, 10.024, 0.0], [0.0, 2.005, 0.0], [0.0, 6.015, 0.0], [-8.019, 10.024, 0.0], [-8.019, 14.034, 0.0], [-2.005, 2.005, 1.418], [-2.005, 6.015, 1.418], [-10.024, 10.024, 1.418], [2.005, 2.005, 1.418], [-6.015, 6.015, 1.418], [-6.015, 10.024, 1.418], [-2.005, 4.01, 2.835], [-2.005, 8.019, 2.835], [-10.024, 12.029, 2.835], [2.005, 4.01, 2.835], [-6.015, 8.019, 2.835], [-6.015, 12.029, 2.835], [0.0, 0.0, 4.253], [0.0, 4.01, 4.253], [-8.019, 8.019, 4.253], [-8.019, 12.029, 4.253], [-4.01, 4.01, 4.253], [-4.01, 8.019, 4.253], [0.144, 2.041, 5.615], [0.128, 6.019, 5.693], [-8.059, 10.0, 5.69], [-8.044, 14.043, 5.757], [-4.094, 6.003, 5.679], [-4.115, 9.999, 5.648], [-1.982, 6.103, 6.899], [-10.013, 9.93, 7.196], [1.943, 2.035, 7.273], [-1.711, 2.033, 7.09], [-6.084, 9.858, 7.133], [-2.214, 9.995, 7.108], [-6.235, 11.871, 8.461], [-9.809, 11.107, 9.474], [2.344, 4.162, 8.73], [-6.05, 7.912, 8.632], [-2.021, 8.003, 8.622], [-1.679, 4.025, 8.816], [0.169, 6.18, 9.02], [-3.932, 5.914, 9.078], [-8.407, 13.756, 9.717], [-8.297, 8.003, 9.938], [0.658, 1.019, 9.369], [-9.705, 9.643, 11.618], [-7.195, 10.676, 10.854], [0.436, 3.358, 11.086], [-2.099, 7.891, 11.467], [-2.462, 3.918, 11.294], [-5.743, 7.71, 11.595], [0.076, 5.967, 11.819], [-4.051, 9.987, 11.3], [3.038, 2.971, 12.265], [-4.033, 5.629, 12.1], [-7.749, 12.735, 12.652], [-10.584, 12.44, 12.542], [-6.805, 9.45, 13.471], [0.014, 2.645, 14.089], [2.438, 9.045, 13.785], [-3.519, 7.144, 14.107], [-4.879, 11.538, 13.527], [-1.17, 8.774, 14.927], [-7.852, 14.242, 15.093], [-5.549, 8.488, 15.7], [-8.463, 10.968, 15.029], [-10.877, 13.158, 16.384], [-1.363, 3.483, 16.631], [-2.881, 6.419, 16.92], [0.007, 6.207, 15.946], [-3.527, 10.472, 15.754], [1.865, 4.872, 14.086], [-2.567, 9.819, 18.3], [-5.344, 12.186, 17.318], [-7.964, 14.465, 18.502], [1.682, 4.682, 18.178], [-0.342, 7.432, 18.674], [-5.846, 9.185, 19.169], [-8.577, 11.313, 18.62], [0.656, 1.664, 19.651], [-1.43, 4.276, 19.936], [-3.741, 6.675, 20.066]]}}], "notes_on_the_results": {"notes": ["in cells 1, 2 and 3 the two interfaces together are rich in the semiconductor's anions, as the search could choose among a face's endings and add atoms; a real contact with fewer to draw on could have another barrier", "in cells 1 and 2 none of the contact's atoms is clear of the semiconductor's, so the Fermi level is the reacted layer's, which needn't be a metal", "at electron barriers under 0.23 eV the Fermi level is inside r²SCAN's own conduction band, whose electrons may hold the barrier up", "in all of its cells the two crystals have mixed, so the interface isn't abrupt: the barrier there is that of the mixed layer found, and not of the contact's own crystal and face, and the interface energy includes the heat of that reaction, as far as this thin cell and short search let it go", "the search could add or remove atoms at the chemical potentials given, as if from a reservoir, and the interface energy includes what that gained; had the two crystals been their only source, with pure elements left over, the same cells would give −3.15 J/m², or less if those elements reacted in turn", "in cells 2 and 3 the thin contact has sheared, changed its structure or lost its order, as most atoms in its middle have left its crystal's sites, and the interface energy includes what that gained", "the calculated gap is 0.2 to 0.4 eV narrower than the measured one"]}, "run_times": ["structure search with the learned potential PET-MAD, 3 runs (100 to 149 atoms): 433 to 681 s each on 16 vCPUs (AMD EPYC).", "r²SCAN relaxation in our DFT code, 3 runs (100 to 149 atoms): 237 to 604 s each on 16 vCPUs (AMD EPYC, Intel Xeon).", "r²SCAN single point in our DFT code (100 atoms): 646 s on 16 vCPUs (AMD EPYC).", "r²SCAN single point in our DFT code, 2 runs (148 to 149 atoms): 272 to 488 s each on 60 vCPUs (Intel Xeon)."]}